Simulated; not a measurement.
{"film": "amorphous Ga–Zn oxide (Ga:Zn = 1:1)", "defect": "an oxygen vacancy", "method": "Plane-wave PAW DFT in VASP 6.6.1, with the potentials In_d, Ga_d_GW, Zn, O and H, at 450 eV, in a periodic amorphous cell of about 72 metal atoms, made self-consistent at the one k-point (¼, ¼, ¼). Each run begins with a rough one in PBEsol, which in a charged cell gives a BRMIX warning, as it starts from neutral atoms. Every run is a single point at a structure that r²SCAN relaxed in our DFT code, in a cell that a learned potential had quenched. A defect's structure is a minimum from a search about one site. It needn't be the lowest there, nor its charge the stable one. The cell has one defect for about 100 O, and a uniform background cancels any charge. Its O are matched to the perfect film's by the least movement, which also names any vacant site, and a distance from the defect is from the nearest of that site and its H. The O K edge is the absorption of X-rays by one O's 1s electron, in the dipole approximation, as the mean of three polarisations. The cell is made self-consistent, without spin, with a whole 1s electron or half of one taken from that O and from the cell, in the meta-GGA r²SCAN or LAK. With that density held, the empty levels are found at four special k-points. A line's energy is its level, plus the cost in total energy of the whole hole in the same functional, plus one constant for each method, which puts crystalline ZnO's highest peak at 537.6 eV, the median of seven published spectra, which span 1.1 eV. Lines are Gaussians, 1 eV wide at half height, and there are no vibrations or excitations of a second electron. Everything is for 528 to 548 eV. The edge is where the cross-section first reaches 0.25 Mb, the mean energy is weighted by it, and a peak is a maximum that stands out by 3% of the highest. An initial-state shift is the depth of r²SCAN's 1s level with no hole, less the mean in the perfect cell. For that, the levels of the half of the atoms that lie furthest from the defect are aligned with the perfect cell's. The O is the hydroxyl's, or at a vacancy the one within 4 Å whose level the vacancy changes most, up or down. It's compared with the O at the same site of the perfect film. A film's spectrum would be the mean over all its O. In, Ga and Zn count as bonded to O within 2.65, 2.35 and 2.5 Å, and to H within 2.45, 2.2 and 2.25, and H to O within 1.3.", "film's_making": "The film is modelled by 8 cubic, periodic and stoichiometric cells of 162 atoms, with no surface and no hydrogen of their own. A learned potential cooled each from a melt, at 10 K/ps from 1,900 to 700 K, at no pressure. r²SCAN relaxed the cells to zero pressure, though a cube keeps a shear stress of about 1 GPa, and aged them: it put a vacancy (neutral, and +2) or a proton at each O, or a hydride beside each metal atom, relaxed, undid that and relaxed again, and kept any form that was over 0.04 eV lower with no O–O or metal–metal bond. A wider search can still find lower ones. A sputtered or ALD film isn't made so, and its structure may differ.", "known_errors": "At three sites in r²SCAN with a whole hole, a 3×3×3 mesh in place of the four k-points changed the cross-section by 1% on average, and moved the edge and peaks by at most 0.1 eV, though a faint peak can come or go. No larger cell was tried, and no second code has repeated a spectrum.", "lab_check": "Six measured peaks of crystalline β-Ga₂O₃, In₂O₃ and Mg(OH)₂ were compared with our nearest ones. On the scale that we had fixed beforehand, from the highest peaks of ZnO and MgO, r²SCAN's with a whole hole were 1.0 eV off on average, or 30% of the peaks' spacing, which misses our bar of 15%. That matched different peaks of MgO, so after seeing the spectra we set the scale here on ZnO alone. On it the miss is 0.5 eV (15%) with a whole hole in either functional, which is no fresh test. Half a hole does as well on the oxides, but gives no separate first peak in the hydroxide. The heights weren't checked, and we found no measured spectrum of a film like these or of a defect.", "series": "O K edges: oxygen vacancies in amorphous Ga–Zn oxide (Ga:Zn = 1:1)", "cell": {"name": "cell 7, site 150", "atoms_with_no_defect": "Ga36 Zn36 O90", "side_Å": 12.69, "film's_density_g/cm³": 5.17}, "charge": "0", "metals_about_the_vacant_site_in_the_perfect_film": "Zn4", "atoms_within_4_Å_of_the_defect_or_described_below,_by_their_numbers_in_this_cell,_xyz_in_Å": "the vacant site: 0.00 0.00 0.00; Zn 55: -0.27 -0.40 -1.70; Zn 49: -0.10 -1.73 0.56; Zn 68: 1.78 0.13 -0.60; O 108: -1.54 -1.14 1.72; O 159: 0.74 2.55 0.58; Zn 36: -1.08 2.57 1.19; O 147: 0.11 -3.10 -0.89; O 160: -0.97 2.68 -1.57; Ga 20: -2.97 -0.06 1.35; O 88: 2.92 -1.50 -0.39; O 107: -3.33 -0.05 -0.47; O 148: -1.62 -1.61 -2.51; O 138: -0.18 0.49 -3.43; O 111: 1.18 -2.83 1.66; O 94: -2.71 1.76 1.63; Ga 0: 1.92 -2.89 -1.10; O 129: 3.28 1.12 -1.22; Ga 31: -3.14 -1.58 -1.46; Ga 34: 0.36 3.85 -0.84; Ga 32: -0.31 2.26 -3.24", "O": "atom 147", "is": "the most changed O within 4 Å", "neighbours_(and_how_many_O_each_metal_has)": "Ga at 1.83 Å (4 O), Zn at 1.92 Å (4 O), Zn at 2.00 Å (3 O)", "from_the_defect_Å": 3.23, "in_the_perfect_film": "Ga at 1.84 Å (4 O), Zn at 1.99 Å (5 O), Zn at 2.05 Å (4 O), Zn at 2.11 Å (4 O)", "moved_from_there_Å": 0.48, "initial-state_shift_in_r²SCAN_eV": -0.49, "of_which_the_change_from_the_perfect_film_eV": -0.41, "absorption_in_the_perfect_film": {"cross-section_in_Mb_at_every_0.5_eV_from_528_eV": {"r²SCAN, whole hole": "0.00 0.00 0.00 0.00 0.00 0.00 0.01 0.04 0.12 0.29 0.51 0.79 0.99 1.04 1.07 1.08 1.04 0.92 0.79 0.74 0.66 0.58 0.58 0.55 0.50 0.54 0.61 0.65 0.66 0.65 0.60 0.48 0.39 0.33 0.29 0.31 0.35 0.35 0.32 0.29 0.28", "r²SCAN, half a hole": "0.00 0.00 0.00 0.00 0.00 0.01 0.03 0.08 0.17 0.28 0.47 0.68 0.78 0.85 0.98 1.17 1.24 1.16 1.02 0.90 0.81 0.76 0.74 0.66 0.62 0.68 0.75 0.80 0.85 0.86 0.76 0.61 0.50 0.42 0.40 0.43 0.43 0.40 0.37 0.34 0.30", "LAK, whole hole": "0.00 0.00 0.00 0.00 0.00 0.00 0.01 0.06 0.17 0.35 0.55 0.79 0.91 0.99 1.06 1.07 1.00 0.87 0.74 0.69 0.62 0.56 0.57 0.53 0.48 0.54 0.59 0.61 0.63 0.62 0.57 0.47 0.38 0.32 0.29 0.31 0.35 0.34 0.31 0.28 0.26"}, "peaks_in_eV_(and_Mb)": {"r²SCAN, whole hole": "535.5 (1.08), 542.1 (0.66), 546.2 (0.35)", "r²SCAN, half a hole": "535.9 (1.24), 542.3 (0.87)", "LAK, whole hole": "535.3 (1.07), 542.1 (0.63), 546.2 (0.35)"}, "edge_eV": {"r²SCAN, whole hole": 532.4, "r²SCAN, half a hole": 532.38, "LAK, whole hole": 532.23}, "mean_energy_eV": {"r²SCAN, whole hole": 538.74, "r²SCAN, half a hole": 539.12, "LAK, whole hole": 538.69}}, "absorption_with_the_defect": {"cross-section_in_Mb_at_every_0.5_eV_from_528_eV": {"r²SCAN, whole hole": "0.00 0.00 0.00 0.00 0.00 0.01 0.06 0.18 0.38 0.61 0.80 0.83 0.78 0.86 0.93 0.86 0.74 0.65 0.60 0.61 0.65 0.64 0.61 0.58 0.55 0.48 0.47 0.49 0.48 0.47 0.45 0.43 0.43 0.46 0.49 0.51 0.47 0.40 0.35 0.33 0.33", "r²SCAN, half a hole": "0.00 0.00 0.00 0.00 0.01 0.05 0.12 0.24 0.39 0.55 0.72 0.80 0.82 0.85 0.92 0.93 0.88 0.82 0.79 0.82 0.81 0.74 0.72 0.72 0.64 0.60 0.59 0.57 0.59 0.58 0.53 0.49 0.52 0.57 0.61 0.59 0.51 0.45 0.41 0.39 0.40", "LAK, whole hole": "0.00 0.00 0.00 0.00 0.00 0.02 0.08 0.21 0.42 0.65 0.81 0.75 0.73 0.87 0.92 0.81 0.70 0.60 0.56 0.59 0.63 0.62 0.58 0.56 0.53 0.46 0.45 0.46 0.46 0.46 0.45 0.42 0.42 0.45 0.48 0.50 0.46 0.38 0.33 0.32 0.33"}, "peaks_in_eV_(and_Mb)": {"r²SCAN, whole hole": "533.3 (0.85), 535.0 (0.93), 538.1 (0.65), 545.4 (0.51)", "r²SCAN, half a hole": "535.3 (0.93), 537.6 (0.83), 545.1 (0.61)", "LAK, whole hole": "533.1 (0.81), 534.8 (0.93), 538.1 (0.64), 545.4 (0.50)"}, "edge_eV": {"r²SCAN, whole hole": 531.7, "r²SCAN, half a hole": 531.53, "LAK, whole hole": 531.61}, "mean_energy_eV": {"r²SCAN, whole hole": 538.77, "r²SCAN, half a hole": 538.98, "LAK, whole hole": 538.72}}, "change_from_the_perfect_film_eV": {"edge": {"r²SCAN, whole hole": -0.7, "r²SCAN, half a hole": -0.85, "LAK, whole hole": -0.63}, "mean energy": {"r²SCAN, whole hole": 0.04, "r²SCAN, half a hole": -0.14, "LAK, whole hole": 0.03}}, "run_times": ["r²SCAN ground state, with core levels and field gradients, in VASP, 2 runs (161 to 162 atoms): 511 to 645 s each on 16 vCPUs (AMD EPYC).", "r²SCAN single point with a core hole, and its absorption at that density, in VASP, 2 runs (161 to 162 atoms): 1,799 to 2,754 s each on 16 vCPUs (AMD EPYC).", "r²SCAN single point with half a core hole, and its absorption at that density, in VASP, 2 runs (161 to 162 atoms): 1,800 to 2,070 s each on 16 vCPUs (AMD EPYC, Intel Xeon).", "LAK single point with a core hole, and its absorption at that density, in VASP, 2 runs (161 to 162 atoms): 1,737 to 1,917 s each on 16 vCPUs (AMD EPYC, Intel Xeon).", "LAK ground state, with core levels and field gradients, in VASP, 2 runs (161 to 162 atoms): 364 to 380 s each on 16 vCPUs (AMD EPYC)."]}